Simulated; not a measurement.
{"formula": "ZnF3", "space_group": "R-3c", "property": "magnetic moments under pressure", "method": {"name": "r²SCAN, from cells of slightly less and more volume with the shape and atoms relaxed, at 0 K", "program": "dft", "known_error": "In our tests of r²SCAN on three strongly magnetic metals, the net moment's fall with pressure was within 12% of the measured one in two of them, but three times too small in YFe₂, and in 29 crystals whose d ln m/d ln V was 1 or more, another meta-GGA found no magnetic order in half, and typically differed by a factor of two in the rest."}, "notes": ["The remaining notes are on the crystal's structure and ground state.", "Without a U, r²SCAN can turn an insulating oxide or halide with moments into a metal.", "r²SCAN can give a metal moments that are too large, or that the real one lacks, and can choose the wrong order."], "caution": "The crystal's structure or ground state is in some doubt; see the notes after the results.", "values": {"log_moment_slope_with_log_volume": -0.01, "hydrostatic_bulk_modulus_GPa": 29.7}, "structure": {"cell": {"a": 4.981, "c": 13.294}, "sites": [["Zn", "6b", 0, 0, 0], ["F", "18e", 0.3745, 0, 0.25]], "relaxed_in": "r²SCAN", "starting_structure": "a calculated one from the Alexandria database"}, "ground_state": {"method": "r²SCAN", "program": "dft", "energy_above_hull_meV_per_atom": 101, "magnetic_order": "ferromagnetic"}, "notes_on_the_results": {"notes": ["With 2% less and more volume (steps of 0.02 in ln V), and the shape and atoms relaxed, in the same magnetic order, the pressure changes by +0.60 and −0.59 GPa, which is a bulk modulus of 29.7 GPa. Each 1% of volume changes a by 0.51% and c by −0.03%.", "The integral of the spin density's size, which is 0.27 μB per atom, changes by +0.03% when squeezed and by −0.03% when stretched, so d ln m/d ln V is −0.01. The net moment doesn't change.", "The remaining notes are on the crystal's structure and ground state.", "The Zn ions lie on a symmetry axis and, by a rough count from the net moment, may have their d level partly filled, and no run started from a Jahn–Teller distortion that alternates from ion to ion. So r²SCAN could have missed a gap that needs such a distortion, or an order of the orbitals or charges."]}, "run_times": {"this_property": ["r²SCAN relaxation in a fixed cell, 5 runs (8 atoms, 1,024 k-points, spin-polarised): from 10 s (1 step) to 16 s (3 steps) on 16 vCPUs (Intel Xeon), summing to 60 s."]}}